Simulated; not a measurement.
{"formula": "BaPd4Bi12", "space_group": "Im-3", "property": "electric field gradients and quadrupole couplings", "method": {"name": "r²SCAN+rVV10", "program": "our DFT code", "known_error": "In our tests on 74 crystals, 83 quadrupole couplings of various elements lay typically 10% from the measured ones, and within 25% four times in five, though small ones can be far off."}, "notes": ["The gradients are for atoms at rest. Vzz is the tensor's principal value of largest size. A coupling is the size of eQVzz/h, for the isotope's tabulated quadrupole moment Q (Stone, IAEA, INDC(NDS)-0833, 2021, and for Bi arXiv:2503.19488). The gradients are calculated with harder PAW data than usual, which can change the gradients at elements other than Bi by about a tenth.", "Spin–orbit coupling is left out, which can move the gradients at and beside Bi. In our tests it moved some heavy elements' by next to nothing, and Bi's in Bi₂Se₃ by over half.", "The gradient at Pd is what is left of large parts that cancel. In our repeats of gradients over 0.3 × 10²¹ V/m² that passed our other checks, our DFT code's and VASP's sizes differed by over a quarter at 3 of 36 sites of Pd and 12 of 55 of Pt."], "caution": "Some of these results are doubtful; see the notes after them.", "structure": {"cell": {"a": 9.919}, "sites": [["Ba", "2a", 0, 0, 0], ["Pd", "8c", 0.25, 0.25, 0.25], ["Bi", "24g", 0, 0.1601, 0.3417]], "relaxed_in": "r²SCAN+rVV10", "starting_structure": "a calculated one from the Alexandria database"}, "values": {"sites": {"Ba": {"Vzz_1e21_V_per_m2": 0.0}, "Pd": {"Vzz_1e21_V_per_m2": 0.36, "asymmetry": 0.0, "isotope": "105Pd", "quadrupole_coupling_size_MHz": 5.69, "highest_NQR_line_MHz": 1.71}, "Bi": {"Vzz_1e21_V_per_m2": 12.2, "asymmetry": 0.82, "Vzz_axis": "at 65° to its shortest bond (to Pd)", "isotope": "209Bi", "quadrupole_coupling_size_MHz": 125, "highest_NQR_line_MHz": 19.6}}}, "ground_state": {"method": "r²SCAN+rVV10", "program": "our DFT code", "energy_above_hull_meV_per_atom": 6, "magnetic_order": "none"}, "notes_on_the_results": {"notes": ["By Löwdin's projections, Bi's p orbital along the axis of Vzz holds 1.01 electrons, and the two across it 1.08 each on average. These counts move charge from anions to cations, so they compare only between sites with like neighbours, and to about 0.03 electron. In our tests an imbalance of under 0.2 electron followed the gradient poorly.", "At Pd, a coarser mesh of k-points may change the gradient by up to a quarter, or by 0.04 × 10²¹ V/m² where it is small.", "Where the asymmetry is near 1, Vzz's sign and axis say little."]}, "run_times": {"this_property": ["Our DFT code, r²SCAN+rVV10 single point with electric field gradients, 2 runs (17 atoms, 800 eV cutoff): 41 s (6×6×6 k-mesh) and 59 s (8×8×8 k-mesh) on 16 vCPUs (AMD EPYC).", "Our DFT code, r²SCAN+rVV10 single point (17 atoms, 6×6×6 k-mesh): 19 s on 16 vCPUs (AMD EPYC).", "Together these used 32 vCPU-minutes."]}}